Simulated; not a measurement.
{"formula": "C14H12F2MgO6", "space_group": "P2_1/c", "property": "band gap", "method": {"name": "HSE06, without phonons or spin–orbit coupling, but for the values that name the coupling", "program": "dft", "known_error": "In our tests on crystals other than halides to which it gave 4 to 6 eV, HSE06 missed 14 measured band gaps by 0.4 eV on average, nearly always too narrow, and 28 edges of absorption by as much, either way."}, "notes": ["Coordinates of k are in the reciprocal axes of the conventional cell."], "structure": {"cell": {"a": 14.773, "b": 6.618, "c": 7.112, "beta": 100.89}, "sites": [["Mg", "2a", 0, 0, 0], ["H", "4e", 0.0306, 0.143, 0.4038], ["H", "4e", 0.0747, 0.1289, 0.621], ["H", "4e", 0.2085, 0.1208, 0.9164], ["H", "4e", 0.2522, 0.0162, 0.3881], ["H", "4e", 0.3735, 0.1666, 0.08], ["H", "4e", 0.4163, -0.0293, 0.561], ["C", "4e", 0.1254, 0.7298, 0.287], ["C", "4e", 0.2217, 0.7005, 0.3893], ["C", "4e", 0.2549, 0.5073, 0.4438], ["C", "4e", 0.2794, 0.6322, 0.9308], ["C", "4e", 0.3455, 0.4807, 0.5353], ["C", "4e", 0.3699, 0.6559, 0.0251], ["C", "4e", 0.4008, 0.6506, 0.5738], ["O", "4e", 0.0649, 0.2207, 0.5116], ["O", "4e", 0.0687, 0.5816, 0.2813], ["O", "4e", 0.103, 0.6035, 0.7092], ["F", "4e", 0.4887, 0.6265, 0.6662]], "relaxed_in": "r²SCAN+rVV10", "starting_structure": "a measured one from the Crystallography Open Database"}, "values": {"band_gap_eV": 4.85, "gap_type": "direct", "valence_top_at": "zone-boundary point k = (0.5, 0, 0)", "conduction_bottom_at": "zone-boundary point k = (0.5, 0, 0)", "least_direct_gap_eV": 4.85, "band_gap_with_spin_orbit_eV": 4.85}, "ground_state": {"method": "r²SCAN+rVV10", "program": "dft", "energy_above_hull_meV_per_atom": 216, "band_gap_eV": 4.04, "magnetic_order": "none"}, "notes_on_the_results": {"notes": ["The valence bands are as high at a point near k = (0.33, 0, −0.2), to within 0.01 eV.", "Spin–orbit coupling doesn't change the gap in r²SCAN on this structure, and so is taken not to change HSE06's."]}, "run_times": {"this_property": ["HSE06 single point with band energies (70 atoms, 8 k-points, bands at 6 k-points): 38 s on 16 vCPUs (AMD EPYC).", "r²SCAN single point, 2 runs (70 atoms): 9 s (18 k-points) and 21 s (60 k-points) on 16 vCPUs (AMD EPYC).", "r²SCAN single point with band energies, 2 runs (70 atoms, 18 k-points): 18 s (bands at 36 k-points) and 36 s (bands at 89 k-points) on 16 vCPUs (AMD EPYC).", "r²SCAN+SOC single point with band energies (70 atoms, 18 k-points, with a search for the band edges over many further k-points): 33 s on 16 vCPUs (AMD EPYC).", "Together these used 41 vCPU-minutes.", "Of these, the runs added for a study of the band edges with spin–orbit coupling (methods run: r²SCAN, r²SCAN+SOC) used 31 vCPU-minutes.", "A calculation may also rest on runs that weren't added for it."]}}